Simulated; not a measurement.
{"formula": "TiO2", "space_group": "I4_1/amd", "property": "point defect", "of": {"defect": "K on Ti's site"}, "method": {"name": "r²SCAN supercell at one k-point, searched from several starting structures in PBEsol, relaxed in VASP, given its energies by single points in our DFT code, corrected for its size, and set against HSE06's band edges, with VASP's changes of energy in a larger supercell of 144 atoms", "program": "VASP 6.6.1 for the supercells' structures, with our DFT code for their energies, our DFT code for the band edges and the permittivity, and pydefect 0.10.1 for the correction", "known_error": "This sort of defect wasn't checked systematically, but donors' levels deeper than 0.1 eV were 0.4 eV from measured ones on average, and anion vacancies' 0.6 eV; formation energies were 0.5 eV off for Schottky and Frenkel pairs, nearly all in halides, and a like calculation of neutral oxygen vacancies was 0.8 eV off; those tests had no larger supercell. All those tests but the oxygen vacancies' had VASP's energies for the supercells, and not our DFT code's. The cells weren't relaxed again in our DFT code, which would usually change the energies only slightly."}, "notes": ["Charges from +3 to −3 were calculated, in a supercell of 72 atoms whose images lie 9.6 Å apart. There, at one mean-value k-point, away from Γ, VASP relaxed 26 defect structures with PBEsol, and then, with r²SCAN, the best at each charge that the defect held. A relaxation stops, often at its first step in the second functional, once it is predicted to gain under 4 meV more in the first or 8 meV in the second, and that gain is counted. One that runs out of steps may have up to 50 meV left. The size correction (after Kumagai and Oba) uses a static permittivity of 27 to 57 by axis.", "The remaining notes are on the crystal's structure and ground state.", "The gap in r²SCAN is typically 20 to 30% too narrow, by our tests."], "caution": "Some of these results are doubtful; see the notes after them.", "structure": {"origin_choice": 2, "cell": {"a": 3.778, "c": 9.583}, "sites": [["Ti", "4a", 0, 0.75, 0.125], ["O", "8e", 0, 0.25, 0.0823]], "relaxed_in": "r²SCAN", "starting_structure": "a measured one from the Crystallography Open Database"}, "values": {"host_band_gap_eV": 3.64, "stable_charges": null, "transition_levels": [{"charges": "+3/+2", "above_valence_band_eV": 0.83, "below_conduction_band_eV": 2.8}, {"charges": "+2/+1", "above_valence_band_eV": null, "below_conduction_band_eV": null}, {"charges": "+1/-1", "above_valence_band_eV": null, "below_conduction_band_eV": null}, {"charges": "-1/-3", "above_valence_band_eV": 1.93, "below_conduction_band_eV": 1.71}], "formation_energy_with_fermi_level_at_valence_band_top_eV": {"+3": 3.01, "+2": 3.84, "+1": null, "0": 6.73, "-1": 8.1, "-3": 11.95}, "formation_energy_with_fermi_level_in_mid_gap_eV": 6.28, "growth_for_these_energies": {"favours_the_defect": "most", "chemical_potentials_from_elements_at_0_K_eV": {"K": -3.1, "Ti": -7.78}, "in_equilibrium_with": ["O₂ gas at 1000 K and 1 bar", "solid K₂Ti₆O₁₃ from the Materials Project"]}, "unpaired_electrons": {"+3": 0, "+2": 1, "+1": 0, "-1": 0, "-3": 0}}, "ground_state": {"method": "r²SCAN", "program": "our DFT code", "energy_above_hull_meV_per_atom": 0, "magnetic_order": "none"}, "notes_on_the_results": {"notes": ["Aligned by the mean electrostatic potential, HSE06's valence-band top lies 0.63 eV below r²SCAN's, and its conduction-band bottom 0.49 eV above r²SCAN's, whose gap is 2.51 eV with the supercell's settings. Unless it is said below, a deep level stays put while those edges move, so its depth changes by that edge's shift.", "The formation energies and levels are from single points in our DFT code with r²SCAN, at the same k-point, on the structures that VASP relaxed: the perfect cell's and the defect's at charges of +3, +2, +1, 0, −1, −2 and −3, and also as the trapped hole distorts it. The elements' energies are our DFT code's too, as the chemical potentials are. The structures, the spins, the orbitals that decide which states count, the changes in the larger supercell and the relaxation that follows a capture are VASP's. So are r²SCAN's own gap and band edges above.", "With r²SCAN, VASP also relaxed the states that are stable or nearly so in a larger supercell, of 144 atoms whose images lie 12.2 Å apart, and corrected them likewise. That changed their energies by +0.05 eV at +3, +0.03 eV at +2, 0.00 eV at +1, −0.08 eV at 0, −0.07 eV at −1, +0.12 eV at −2 and +0.13 eV at −3. The results include those changes, while the structures, the relaxation that follows a capture and any other state's energy are the first cell's. Counting from the valence-band top, the first cell alone gave (+3/+2) at 0.85 eV; (+2/−1) at 1.45 eV; (−1/−3) at 1.83 eV. Not all of that is settled. A still larger cell might move (−1/−3) by up to as much again, either way.", "The level (−1/−3) takes more than one electron at once (negative U), and there the charge −2 lies 0.62 eV higher with its hole self-trapped (and its self-interaction taken out).", "At a charge of −3, it has 6 O at 2.26 to 2.48 Å, where Ti had 6 O at 1.93 to 1.99 Å, and lies 0.5 Å off the site, and 2 O atoms have moved 0.8 Å away from the defect's site. At a charge of −1, it has 5 O at 2.39 to 2.60 Å, where Ti had 6 O at 1.93 to 1.99 Å (of which 1 O is now 3.05 Å away), and lies 1.1 Å off the site, and one O atom has moved 1.5 Å away from the defect's site, and two O have formed a bond of 1.46 Å. At a charge of +2, with one unpaired electron and 87% of the atoms' spin on two O, it has 9 O at 2.51 to 3.06 Å and 1 Ti at 3.07 Å, where Ti had 6 O at 1.93 to 1.99 Å and 1 Ti at 3.05 Å, and lies 1.4 Å off the site, and 2 O atoms have moved 1.2 to 1.5 Å off their sites, and two O have formed a bond of 1.32 Å. At a charge of +3, it has 9 O at 2.54 to 3.08 Å and 2 Ti at 3.06 Å, where Ti had 6 O at 1.93 to 1.99 Å and 2 Ti at 3.05 Å, and lies 1.3 Å off the site, and 2 O atoms have moved 1.4 Å off their sites, and two O have formed a bond of 1.38 Å.", "At a charge of +1 it or the atoms near it can rearrange, but the best such structure that was found misses being stable by 0.25 eV where it comes nearest: it has 6 O at 2.56 to 2.71 Å and 2 Ti at 3.07 Å, where Ti had 6 O at 1.93 to 1.99 Å and 2 Ti at 3.05 Å, and lies 1.0 Å off the site, and 2 O atoms have moved 1.2 Å away from the defect's site, and two O have formed a bond of 1.48 Å.", "The following capture's numbers are only for information, and aren't settled, since the energy of one of its two charges isn't. At a charge of +2 the defect can capture an electron from the conduction-band bottom, which frees 1.97 eV. The atoms then rearrange, by 21.7 amu^½ Å in mass-weighted distance, and give 1.54 eV to phonons, so the emission peaks at 0.43 eV. Of that relaxation, 0.21 eV is the correction for the cell's size, mostly for the ions' polarisation beyond it. The motion and its forces are only those within the cell. An atom moves by 1.5 Å or more, so that distance is too long if a like site lies nearer. By the forces that set off that motion, the phonons' mean energy is 60 meV, and so the Huang–Rhys factor is 26. That makes the band 0.72 eV wide at half its height in the cold, and 0.79 eV at 300 K. The two states' parabolas cross 0.03 eV up, which is the classical barrier to capture without light. Any error in HSE06's gap passes into these energies. This capture is at the level (+2/+1), 1.66 eV above the valence-band top and 1.97 eV below the conduction-band bottom. That isn't among the levels above, since the state at a charge of +1 misses being stable by 0.25 eV where it comes nearest. In that state, it has 6 O at 2.56 to 2.71 Å and 2 Ti at 3.07 Å, where Ti had 6 O at 1.93 to 1.99 Å and 2 Ti at 3.05 Å, and lies 1.0 Å off the site, and 2 O atoms have moved 1.2 Å away from the defect's site, and two O have formed a bond of 1.48 Å.", "At a charge of +3, +1 and −1 at least one starting structure didn't settle, or rearranged the whole cell, and is left out.", "The closed shell at a charge of +1 came out unstable beside a stable open one, from whose structure it wasn't started. So a lower form or spin of it may have been missed, and its energy and levels aren't settled.", "These numbers aren't settled, and are only for information. The charges that came out stable are +3, +2, −1 and −3. With the Fermi level at the valence-band top, the formation energy came out at 5.51 eV at a charge of +1. Counted from the valence-band top, the runs put the level (+2/−1) at 1.42 eV.", "With the Fermi level at the valence-band top, the formation energy is 10.64 eV at a charge of −2. By these runs that charge is never stable.", "O₂ is taken as no richer than at 1000 K and 1 bar, and all else is at 0 K. The supercell's shape and volume were held, and the strain around this K reaches its images, so the formation energies may be too high or too low.", "This K has no valence electron left to give once the defect's charge is −3, so at −1 and +3 the further holes are on the host's atoms. Only the nearest neighbours are listed, so longer bonds may be left out. In such a compound of Ti, HSE06's gap may be too wide as well as too narrow, and the levels' depths err with it. The edges' error also passes into the formation energies of charged states, and of those with a shallow or localised carrier.", "This defect has no settled list of stable charges in r²SCAN, HSE06 or DD-RSH-CAM, so the functionals aren't compared on those, or on whether it has donor or acceptor levels. Of the levels that can be compared, (−1/−3) differs most: r²SCAN, HSE06 and DD-RSH-CAM put it 53%, 60% and 59% of the way up their gaps, and differ by 7% of the gap. Levels that aren't settled in r²SCAN, HSE06 or DD-RSH-CAM are left out of this comparison, and the functionals may differ more on those. These results aren't independent: each hybrid starts from r²SCAN's structures and spins and tries no other charge, and r²SCAN takes HSE06's band edges. The programs differ too, since r²SCAN's energies are our DFT code's and a hybrid's are VASP's, which can account for part of any disagreement. In r²SCAN, the two programs put this defect's levels up to 0.07 eV apart, or 2.0% of the gap."]}, "run_times": {"this_property": ["Our DFT code, r²SCAN single point, 10 runs: from 3 s (6 atoms, 147 k-points) to 84 s (72 atoms, 1 k-point, spin-polarised, charged cell) on 4 vCPUs, summing to 8.0 min.", "Our DFT code, HSE06 single point with band energies (6 atoms, 147 k-points, bands at 5 k-points): 23 s on 16 vCPUs (AMD EPYC).", "Our DFT code, r²SCAN single point with band energies, 2 runs (6 atoms, 243 k-points): 7 s (bands at 4 k-points) and 7 s (bands at 22 k-points) on 4 vCPUs.", "Our DFT code, r²SCAN DFPT Γ-point phonons, permittivity and Born charges with their ground state (6 atoms, 200 k-points, further k-points of its own for the field's response): 23 s on 4 vCPUs (Intel Xeon).", "pydefect, finite-size charge corrections, 50 runs: 2 to 4 s each on 4 vCPUs, summing to 2.1 min.", "Its runs, timed or not, include those on the perfect crystal, and any on an element, but not those behind its hull of competing phases."]}}